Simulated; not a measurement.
{"formula": "Li3Sc3TiS8", "space_group": "R-3m", "property": "refractive index and optical absorption", "method": {"name": "r²SCAN by independent particles, moved to HSE06's gap, without excitons, local fields, phonons or spin–orbit coupling", "program": "dft", "known_error": "In our tests on 54 crystals with direct gaps over 1.2 eV, it missed the refractive index measured below the gap by 3% on average, while Abbe numbers were about a quarter too high, and absorption near the edge was often only half the measured."}, "notes": ["The onsets share the error of HSE06's gap. In our tests on 150 semiconductors to which it gave 1 to 4 eV, HSE06 missed the measured gap by 0.3 eV on average, and was up to about 1 eV too narrow in ionic ones.", "The remaining notes are on the crystal's structure and ground state.", "The gap in r²SCAN is typically 20 to 30% too narrow, by our tests."], "caution": "Some of these results are doubtful; see the notes after them.", "values": {"refractive_index_at_long_wavelengths": 2.63, "electronic_permittivity": 6.9, "refractive_index_at_589_nm": 3.08, "refractive_index_at_589_nm_by_polarisation": {"across c": 3.25, "along c": 2.72}, "birefringence_at_long_wavelengths": 0.268, "birefringence_at_589_nm": 0.528, "abbe_number": null, "onset_of_direct_absorption_at_1_per_μm_eV": 1.94, "onset_above_band_gap_eV": 0.07, "onset_of_direct_absorption_at_10_per_μm_eV": 2.61, "direct_absorption_at_589_nm_per_μm": 4.0, "efficiency_of_an_ideal_solar_cell_0.5_μm_thick_by_direct_absorption_percent": 23.3}, "structure": {"cell": {"a": 7.292, "c": 18.274}, "sites": [["Li", "9d", 0.5, 0, 0.5], ["Sc", "9e", 0.5, 0, 0], ["Ti", "3a", 0, 0, 0], ["S", "6c", 0, 0, 0.253], ["S", "18h", 0.1595, 0.8405, 0.0772]], "relaxed_in": "r²SCAN", "starting_structure": "a calculated one from the Alexandria database"}, "ground_state": {"method": "r²SCAN", "program": "dft", "energy_above_hull_meV_per_atom": 9, "magnetic_order": "none"}, "notes_on_the_results": {"notes": ["Every transition is moved up by 0.66 eV, which makes the least direct gap 1.87 eV, as in HSE06. That is also its band gap.", "The transition across r²SCAN's least direct gap, at Γ, is weak: its Kane energy 2|p|²/m is 0.06 eV, as a mean over polarisations (0.09 across c and 0.00 along c). That is summed over the 2 transitions within about 0.03 eV of the lowest. The first transition at that point whose mean Kane energy is 1 eV or more lies 1.04 eV higher.", "Some polarisation reaches 1 per μm at 1.92 eV, and at 2.07 eV all of them do, a spread of 0.14 eV. By axis, it is first reached at 1.92 eV across c and 2.07 eV along c.", "Up to 9 eV, the mean ε₂, smoothed by 0.1 eV, has peaks of 6.6 at 3.3 eV, 7.1 at 4.3 eV and 8.9 at 6.1 eV.", "Light of 589 nm lies above the direct gap, so the index there is the real part of a complex one, which we haven't tested and which can change fast with the wavelength. The mean index rises by 0.0768 from 656 to 486 nm, for an Abbe number of 27.1, which doesn't count, since the crystal absorbs at or near those wavelengths.", "Sunlight (AM1.5G) offers 17.7 mA/cm² above the band gap of 1.87 eV, of which a film 500 nm thick on a mirror, with no reflection at its front, absorbs 16.1. With only the radiative loss of a perfect absorber with that gap, a film's efficiency would be 23.3%."]}, "run_times": {"this_property": ["HSE06 single point with band energies (15 atoms, 4×4×4 k-mesh, bands at 1 k-point): 28 s on 16 vCPUs (Intel Xeon).", "r²SCAN single point with independent-particle optics (15 atoms, 4×4×4 k-mesh, 127 bands, k·p interpolation between the k-points): 1.7 min on 4 vCPUs (Intel Xeon).", "r²SCAN single point with independent-particle optics (15 atoms, 4×4×4 k-mesh, 1 k-point for the optics, 41 empty bands): 34 s on 4 vCPUs (Intel Xeon).", "Together these used 16 vCPU-minutes."]}}